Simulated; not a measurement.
{"formula": "Ta4Nb2Fe7", "space_group": "R-3m", "property": "Bader charges", "method": {"name": "r²SCAN, with Bader's analysis of the density", "program": "our DFT code", "known_error": "In our tests on over 100 crystals, our DFT code's and VASP's mean charges of an element differed by 0.01 e in the median, and by about 0.3 e at most, in perchlorates, where our DFT code's match a calculation with all the electrons."}, "notes": ["Sites are numbered by element in the order of the structure's list, and are given only where an element's atoms differ by 0.05 e or more.", "A Bader charge is not an oxidation state: in a salt it's usually smaller, and in an alloy it also counts how the atoms share the space.", "Our own script averages the atoms' charges, and gives any maximum of the density on a bond between two like atoms of a non-metal or metalloid to those atoms.", "Electrons between the atoms, as in an electride, count as an atom's unless the density has a maximum there.", "The values leave out spin–orbit coupling.", "The remaining notes are on the crystal's structure and ground state.", "r²SCAN puts the magnetic metals Cr, Fe and Co too low in energy beside many of their compounds, so one that has been made can seem unstable, most of all where that element is among its competing phases.", "A non-collinear magnetic order, of which none was calculated, may be lower.", "r²SCAN can give a metal moments that are too large, or that the real one lacks, and can choose the wrong order."], "structure": {"cell": {"a": 4.901, "c": 26.914}, "sites": [["Ta", "6c", 0, 0, 0.168], ["Ta", "6c", 0, 0, 0.4519], ["Nb", "6c", 0, 0, 0.3482], ["Fe", "3a", 0, 0, 0], ["Fe", "18h", 0.1662, 0.8338, 0.7419]], "relaxed_in": "r²SCAN", "starting_structure": "a calculated one, made by putting other elements into a structure from the Materials Project or the Crystallography Open Database and relaxing it with the learned potential PET-OMat"}, "values": {"mean_charges_e": {"Ta": 0.48, "Nb": 0.79, "Fe": -0.5}, "charges_of_unlike_sites_e": {"Fe1": -0.34, "Fe2": -0.53}, "mean_basin_volumes_Å3": {"Ta": 16.1, "Nb": 15.0, "Fe": 13.2}}, "ground_state": {"method": "r²SCAN", "program": "our DFT code", "energy_above_hull_meV_per_atom": 3, "magnetic_order": "antiferromagnetic"}, "run_times": {"this_property": ["Our DFT code, r²SCAN single point with Bader charges (26 atoms, 256 k-points, spin-polarised): 2.3 min on 16 vCPUs (AMD EPYC)."]}}